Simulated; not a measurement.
{"formula": "Al12Si", "space_group": "Im-3", "property": "optical response and colour of a metal", "method": {"name": "r²SCAN", "program": "dft", "known_error": "In our tests on 21 metals, its reflectance near 633 nm missed the measured one by 4 percentage points in the median, but by 19 to 28 in copper, TiN and AuAl₂, and in an earlier test by 38 in VN."}, "notes": ["The spectrum is that of independent particles, without local fields or spin–orbit coupling. The free electrons' damping isn't calculated, but taken as 0.1 eV. The transitions between bands are smeared by 0.1 eV, and their lifetimes, which would smooth peaks and dips, are left out.", "A reflectance is a flat surface's at normal incidence, and the colour is that of its mirror reflection in daylight. They and ε are means over polarisations. The film is free-standing and has that mean ε, and the sunlight is AM1.5G. The sphere is far smaller than the wavelength, and a value for a range is a mean over photon energy.", "The lowest plasmon is taken as the first energy at which ε₁ rises through zero with an ε₂ under 2, or under 5 if that zero is sharp. The strongest peak of energy loss can lie far higher. Over 8 eV ε₁ often grazes zero, so the plasmon can be many eV wide, and another zero could have counted. Its energy hasn't been tested against measurement."], "structure": {"cell": {"a": 7.553}, "sites": [["Al", "24g", 0, 0.1865, 0.3074], ["Si", "2a", 0, 0, 0]], "relaxed_in": "r²SCAN", "starting_structure": "a calculated one from the Open Quantum Materials Database"}, "values": {"unscreened_plasma_energy_of_free_electrons_eV": 7.93, "lowest_plasmon_eV": 16.05, "interband_onset_eV": null, "reflectance_percent": {"450 nm": 92, "550 nm": 91, "633 nm": 92, "650 nm": 92}, "permittivity_at_633_nm": {"ε1": -59, "ε2": 21}, "interband_ε2": {"0.5 eV": 409, "0.75 eV": 231, "1 eV": 126, "1.25 eV": 65, "1.5 eV": 42, "2 eV": 19, "3 eV": 6.3, "5 eV": 1.4}, "plasmonic_quality_−ε1/ε2_at_633_nm": 2.8, "colour_CIELAB": {"L*": 97, "a*": 0, "b*": 0, "C*": 0}, "sunlight_absorbed_by_an_opaque_piece_percent": 8, "daylight_through_a_10_nm_film_percent": 8, "absorption_of_a_small_sphere_in_water_um2_per_um3": {"400 to 700 nm": 2.3, "700 to 1350 nm": 0.6}, "mean_interband_ε2_from_800_to_2500_nm": 157}, "ground_state": {"method": "r²SCAN", "program": "dft", "energy_above_hull_meV_per_atom": 128, "magnetic_order": "none"}, "notes_on_the_results": {"notes": ["With the transitions between bands, the lowest plasmon lies at 16.05 eV, where the mean ε₁ rises through zero and ε₂, with the free electrons' part, is 0.05.", "The mean ε₂ of the transitions between bands is already over 1 at 0.3 eV, the lowest energy that is looked at, so no onset is given. A clear window, in which it stays under 1 just above the plasmon, is looked for only where the plasmon lies under 5 eV.", "The absorption of a small sphere of it in water has no strong, clear peak between 0.5 and 5 eV, but rises to 24 μm² per μm³ by 5 eV. The sphere's plasmon needs ε₁ near −3.5 and a small ε₂."]}, "run_times": {"this_property": ["r²SCAN single point with independent-particle optics (13 atoms, 256 k-points, 65 empty bands): 2.6 min on 4 vCPUs (AMD EPYC)."]}}